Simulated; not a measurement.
{"formula": "Y4RhZn2Al", "space_group": "R-3m", "property": "electric field gradients and quadrupole couplings", "method": {"name": "r²SCAN", "program": "dft", "known_error": "In our tests on 74 crystals, 83 quadrupole couplings of various elements lay typically 10% from the measured ones, and within 25% four times in five, though small ones can be far off."}, "notes": ["The gradients are for atoms at rest. Vzz is the tensor's principal value of largest size. A coupling is the size of eQVzz/h, for the isotope's tabulated quadrupole moment Q (Stone, IAEA, INDC(NDS)-0833, 2021). A site's number counts its element's sites in the structure's order."], "caution": "Some of these results are doubtful; see the notes after them.", "structure": {"cell": {"a": 5.004, "c": 24.413}, "sites": [["Y", "6c", 0, 0, 0.1193], ["Y", "6c", 0, 0, 0.3706], ["Rh", "3a", 0, 0, 0], ["Zn", "6c", 0, 0, 0.2439], ["Al", "3b", 0, 0, 0.5]], "relaxed_in": "r²SCAN", "starting_structure": "a calculated one from the Alexandria database"}, "values": {"sites": {"Y1": {"Vzz_1e21_V_per_m2": -1.7, "asymmetry": 0.0}, "Y2": {"Vzz_1e21_V_per_m2": 1.26, "asymmetry": 0.0}, "Rh": {"Vzz_1e21_V_per_m2": 2.25, "asymmetry": 0.0}, "Zn": {"Vzz_1e21_V_per_m2": 0.57, "asymmetry": 0.0, "isotope": "67Zn", "quadrupole_coupling_size_MHz": 1.68, "highest_NQR_line_MHz": 0.504}, "Al": {"Vzz_1e21_V_per_m2": -0.75, "asymmetry": 0.0, "Vzz_axis": "along c (towards a neighbouring Y)", "isotope": "27Al", "quadrupole_coupling_size_MHz": 2.64, "highest_NQR_line_MHz": 0.793}}}, "ground_state": {"method": "r²SCAN", "program": "dft", "energy_above_hull_meV_per_atom": 28, "magnetic_order": "none"}, "notes_on_the_results": {"notes": ["By Löwdin's projections, Al's p orbital along the axis of Vzz holds 0.94 electrons, and the two across it 0.90 each on average. These counts move charge from anions to cations, so they compare only between sites with like neighbours, and to about 0.03 electron. In our tests an imbalance of under 0.2 electron followed the gradient poorly.", "At Y1, Y2, Rh and Zn, a coarser mesh of k-points may change the gradient by up to a quarter, or by 0.04 × 10²¹ V/m² where it is small."]}, "run_times": {"this_property": ["r²SCAN single point with electric field gradients, 2 runs (8 atoms): 9 s (1,323 k-points) and 15 s (2,560 k-points) on 16 vCPUs (AMD EPYC).", "r²SCAN single point (8 atoms, 500 k-points): 15 s on 4 vCPUs (AMD EPYC).", "Together these used 7.4 vCPU-minutes."]}}